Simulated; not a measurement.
{"series": "Ions by the loss of NH2 from SnH(NH2)ₙ, in the gas", "what_changes": "the number of NH2 ligands, n", "about": "These values are gathered from the members' own records, and the series may have further members that aren't given here. A pair of members is compared in the methods that have both. The methods disagree on it if two put it in opposite orders, each by more than any stated margin, and it's otherwise too close to tell if one is within that margin. Signs are counted likewise. A percentage is null where the mean size is within the margin. Agreement between methods doesn't show that they're right.", "quantities": [{"quantity": "the threshold at 0 K of dissociative attachment, with the electron on what is lost, in eV", "methods_and_checks": ["A threshold is the least energy that an electron has to bring for the parts at rest, with no barrier or resonance calculated, and a negative one means that the step gives out energy. Single points in PySCF, in a triple-zeta basis with diffuse functions (quadruple zeta for CCSD(T)), on ωB97X-D3(BJ) structures, with a shared spin–orbit shift and, unless the value is vertical, zero-point energy. A member may never have been made. Each ion has the lowest form that any start reached. Other isomers weren't searched for, and may lie lower. Thresholds of attachment aren't checked against measurements."], "members": [{"member": "e⁻ + SnH(NH2) → SnH + NH2⁻", "ωB97M-V": 2.5, "PBE0-D3(BJ)": 2.57, "r²SCAN-D4": 2.54, "B2GP-PLYP-D3(BJ)": 2.54, "CCSD(T)": 2.48}, {"member": "e⁻ + SnH(NH2)2 → SnH(NH2) + NH2⁻", "ωB97M-V": 0.9, "PBE0-D3(BJ)": 1.05, "r²SCAN-D4": 1.07, "B2GP-PLYP-D3(BJ)": 0.87, "CCSD(T)": 0.82}, {"member": "e⁻ + SnH(NH2)3 → SnH(NH2)2 + NH2⁻", "ωB97M-V": 2.49, "PBE0-D3(BJ)": 2.46, "r²SCAN-D4": 2.31, "B2GP-PLYP-D3(BJ)": 2.47, "CCSD(T)": 2.5}], "agreement": {"margin": 0.05, "all methods": {"on_each_member's_sign": {"agree": 3, "disagree": 0}, "on_each_pair's_order": {"agree": 2, "disagree": 0, "too_close_to_tell": 1}}, "PBE0-D3(BJ) against ωB97M-V": {"on_each_member's_sign": {"agree": 3, "disagree": 0}, "on_each_pair's_order": {"agree": 2, "disagree": 0, "too_close_to_tell": 1}, "mean_difference": 0.0633, "mean_absolute_difference_as_percent_of_the_mean_size": 4.2, "mean_absolute_difference_in_changes_between_members_as_percent_of_their_mean_size": 11.3}, "r²SCAN-D4 against ωB97M-V": {"on_each_member's_sign": {"agree": 3, "disagree": 0}, "on_each_pair's_order": {"agree": 2, "disagree": 0, "too_close_to_tell": 1}, "mean_difference": 0.01, "mean_absolute_difference_as_percent_of_the_mean_size": 6.6, "mean_absolute_difference_in_changes_between_members_as_percent_of_their_mean_size": 21.9}, "B2GP-PLYP-D3(BJ) against ωB97M-V": {"on_each_member's_sign": {"agree": 3, "disagree": 0}, "on_each_pair's_order": {"agree": 2, "disagree": 0, "too_close_to_tell": 1}, "mean_difference": -0.00333, "mean_absolute_difference_as_percent_of_the_mean_size": 1.5, "mean_absolute_difference_in_changes_between_members_as_percent_of_their_mean_size": 4.4}, "CCSD(T) against ωB97M-V": {"on_each_member's_sign": {"agree": 3, "disagree": 0}, "on_each_pair's_order": {"agree": 2, "disagree": 0, "too_close_to_tell": 1}, "mean_difference": -0.03, "mean_absolute_difference_as_percent_of_the_mean_size": 1.9, "mean_absolute_difference_in_changes_between_members_as_percent_of_their_mean_size": 5.6}}}, {"quantity": "the threshold at 0 K of dissociative ionisation, in eV", "methods_and_checks": ["A threshold is the least energy that an electron has to bring for the parts at rest, with no barrier or resonance calculated, and a negative one means that the step gives out energy. Single points in PySCF, in a triple-zeta basis with diffuse functions (quadruple zeta for CCSD(T)), on ωB97X-D3(BJ) structures, with a shared spin–orbit shift and, unless the value is vertical, zero-point energy. A member may never have been made. Each ion has the lowest form that any start reached. Other isomers weren't searched for, and may lie lower. The check that follows covers only the members that are marked as within it. On 16 measured thresholds of dissociative ionisation (of halomethanes, three hydrides and three carbonyls), ωB97M-V is off by a mean of 0.25 eV (2.1%), which passes the limit of 3% that was set beforehand, as do its trends."], "members": [{"member": "e⁻ + SnH(NH2) → SnH⁺ + NH2 + 2 e⁻", "ωB97M-V": 10.45, "PBE0-D3(BJ)": 10.46, "r²SCAN-D4": 10.55, "B2GP-PLYP-D3(BJ)": 10.45, "CCSD(T)": 10.5}, {"member": "e⁻ + SnH(NH2)2 → SnH(NH2)⁺ + NH2 + 2 e⁻", "ωB97M-V": 10.06, "PBE0-D3(BJ)": 10.01, "r²SCAN-D4": 10.01, "B2GP-PLYP-D3(BJ)": 10.0, "CCSD(T)": 10.09}, {"member": "e⁻ + SnH(NH2)3 → SnH(NH2)2⁺ + NH2 + 2 e⁻", "ωB97M-V": 9.77, "PBE0-D3(BJ)": 9.65, "r²SCAN-D4": 9.62, "B2GP-PLYP-D3(BJ)": 9.72, "CCSD(T)": 9.85}], "agreement": {"margin": 0.05, "all methods": {"on_each_member's_sign": {"agree": 3, "disagree": 0}, "on_each_pair's_order": {"agree": 3, "disagree": 0}}, "PBE0-D3(BJ) against ωB97M-V": {"on_each_member's_sign": {"agree": 3, "disagree": 0}, "on_each_pair's_order": {"agree": 3, "disagree": 0}, "mean_difference": -0.0533, "mean_absolute_difference_as_percent_of_the_mean_size": 0.6, "mean_absolute_difference_in_changes_between_members_as_percent_of_their_mean_size": 19.1}, "r²SCAN-D4 against ωB97M-V": {"on_each_member's_sign": {"agree": 3, "disagree": 0}, "on_each_pair's_order": {"agree": 3, "disagree": 0}, "mean_difference": -0.0333, "mean_absolute_difference_as_percent_of_the_mean_size": 1.0, "mean_absolute_difference_in_changes_between_members_as_percent_of_their_mean_size": 36.8}, "B2GP-PLYP-D3(BJ) against ωB97M-V": {"on_each_member's_sign": {"agree": 3, "disagree": 0}, "on_each_pair's_order": {"agree": 3, "disagree": 0}, "mean_difference": -0.0367, "mean_absolute_difference_as_percent_of_the_mean_size": 0.4, "mean_absolute_difference_in_changes_between_members_as_percent_of_their_mean_size": 8.8}, "CCSD(T) against ωB97M-V": {"on_each_member's_sign": {"agree": 3, "disagree": 0}, "on_each_pair's_order": {"agree": 3, "disagree": 0}, "mean_difference": 0.0533, "mean_absolute_difference_as_percent_of_the_mean_size": 0.5, "mean_absolute_difference_in_changes_between_members_as_percent_of_their_mean_size": 7.4}}}, {"quantity": "the threshold at 0 K of dissociative attachment, with the electron on what remains, in eV", "methods_and_checks": ["A threshold is the least energy that an electron has to bring for the parts at rest, with no barrier or resonance calculated, and a negative one means that the step gives out energy. Single points in PySCF, in a triple-zeta basis with diffuse functions (quadruple zeta for CCSD(T)), on ωB97X-D3(BJ) structures, with a shared spin–orbit shift and, unless the value is vertical, zero-point energy. A member may never have been made. Each ion has the lowest form that any start reached. Other isomers weren't searched for, and may lie lower. Thresholds of attachment aren't checked against measurements."], "members": [{"member": "e⁻ + SnH(NH2) → SnH⁻ + NH2", "ωB97M-V": 2.09, "PBE0-D3(BJ)": 1.9, "r²SCAN-D4": 1.76, "B2GP-PLYP-D3(BJ)": 2.1, "CCSD(T)": 2.02}, {"member": "e⁻ + SnH(NH2)2 → SnH(NH2)⁻ + NH2", "ωB97M-V": 1.08, "PBE0-D3(BJ)": 1.03, "r²SCAN-D4": 0.98, "B2GP-PLYP-D3(BJ)": 1.06, "CCSD(T)": 1.02}, {"member": "e⁻ + SnH(NH2)3 → SnH(NH2)2⁻ + NH2", "ωB97M-V": 1.29, "PBE0-D3(BJ)": 1.25, "r²SCAN-D4": 1.12, "B2GP-PLYP-D3(BJ)": 1.27, "CCSD(T)": 1.3}], "agreement": {"margin": 0.05, "all methods": {"on_each_member's_sign": {"agree": 3, "disagree": 0}, "on_each_pair's_order": {"agree": 3, "disagree": 0}}, "PBE0-D3(BJ) against ωB97M-V": {"on_each_member's_sign": {"agree": 3, "disagree": 0}, "on_each_pair's_order": {"agree": 3, "disagree": 0}, "mean_difference": -0.0933, "mean_absolute_difference_as_percent_of_the_mean_size": 6.3, "mean_absolute_difference_in_changes_between_members_as_percent_of_their_mean_size": 14.9}, "r²SCAN-D4 against ωB97M-V": {"on_each_member's_sign": {"agree": 3, "disagree": 0}, "on_each_pair's_order": {"agree": 3, "disagree": 0}, "mean_difference": -0.2, "mean_absolute_difference_as_percent_of_the_mean_size": 13.5, "mean_absolute_difference_in_changes_between_members_as_percent_of_their_mean_size": 22.8}, "B2GP-PLYP-D3(BJ) against ωB97M-V": {"on_each_member's_sign": {"agree": 3, "disagree": 0}, "on_each_pair's_order": {"agree": 3, "disagree": 0}, "mean_difference": -0.01, "mean_absolute_difference_as_percent_of_the_mean_size": 1.1, "mean_absolute_difference_in_changes_between_members_as_percent_of_their_mean_size": 3.0}, "CCSD(T) against ωB97M-V": {"on_each_member's_sign": {"agree": 3, "disagree": 0}, "on_each_pair's_order": {"agree": 3, "disagree": 0}, "mean_difference": -0.04, "mean_absolute_difference_as_percent_of_the_mean_size": 3.1, "mean_absolute_difference_in_changes_between_members_as_percent_of_their_mean_size": 7.9}}}]}